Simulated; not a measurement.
{"material": "amorphous SiO₂/largely crystalline HfO₂ with an oxide layer of 75% Pr and 25% Gd", "family": "dipole layers between amorphous silica and largely crystalline hafnia", "design": {"dopant": "Pr", "codopant": "Gd", "share": 25}, "added_cations_1e14_per_cm2": {"Gd": 1.81, "Pr": 5.44}, "method": "Learned potentials made this structure. NEP89 quenched the two films, and PET-MAD relaxed them, and then, with every mass set to 25 u, melted the middle of the stack at 5000 K, held it at 3200 K for 4.5 ps, cooled it to 1400 K in 9 ps and then to 100 K, and relaxed it. r²SCAN in VASP at 420 eV (PAW, Γ point, dipole correction) then relaxed it for up to 12 steps, towards 0.12 eV/Å. Atoms tagged 0 stayed where the potentials put them, and those tagged 2 moved as one body. A threshold shift is the vacuum step of a blank, which is the same stack with a layer of HfO₂, less this stack's. The learned potential is poor for open 4f shells, so it melted Y in place of Gd, and only the DFT relaxation tells the two apart. There Gd is trivalent, with its 4f electrons held in the core, so their levels are left out of the gap. The learned potential is poor for open 4f shells, so it melted La in place of Pr, and only the DFT relaxation tells the two apart. There Pr is trivalent, with its 4f electrons held in the core, so their levels are left out of the gap. Our DFT code has no PAW file of Eu, Gd or Yb with 4f in the core, so VASP calculated these cells. The undoped ones are our DFT code's.", "check_against_measurements": "This method missed its check: for six elements, differences between mean shifts were 0.32 V off, where 0.25 was allowed and predicting no change gives 0.44. That supports a large change's direction, and not its size. The other quantities are unchecked. Measured with Gd alone, in other stacks: about −0.35 V from a cap of unknown dose, though +0.11 V without the gate's silicon overlayer (Caraveo-Frescas et al., Applied Physics Letters, 2012). No measured shift was compared for Pr.", "limits": "There is no silicon channel, gate metal or fixed charge, and the layer was put at the interface by hand. The potentials have no explicit long-range electrostatics. PET-MAD's energies favour large dipoles more than r²SCAN's do, so it probably exaggerates differences between layers. The slab's free faces can set its gap. The melt's height is fixed by an assumed volume for each oxide, which the added thickness mostly repeats.", "note": "This is one small glass. Its step scatters from glass to glass by 0.6 to 1.2 V, depending on the layer, so only the mean of many is a prediction. A state's shares are of its weight inside VASP's PAW spheres, and another division would give other shares.", "caution": "Some of these results are doubtful; see the notes after them.", "zero_of_the_shifts": "The blank only adds HfO₂ to HfO₂, which should shift nothing, yet its vacuum step lies 0.26 ± 0.05 V from that of the stack with no layer, for an unknown cause. So the zero of these shifts is unsure by about that much, and those from the blank were mostly more negative than the measured ones.", "threshold_shift_of_all_cells_V": {"mean": -0.551, "standard_error": 0.065, "cells": 128, "mean_from_the_stack_with_no_layer": -0.287}, "r2SCAN": {"vacuum_step_hafnia_less_silica_eV": -0.172, "slab_gap_eV": 4.09, "highest_filled_state_shares": {"Si": 0.0, "O": 0.9, "Hf": 0.09, "Pr": 0.01, "Gd": 0.0}, "lowest_empty_state_shares": {"Si": 0.27, "O": 0.53, "Hf": 0.01, "Pr": 0.13, "Gd": 0.05}, "threshold_shift_V": -1.623, "largest_force_left_eV_per_angstrom": 0.249, "dopants": {"Gd": {"effective_coordination_number": 5.21, "oxygen_bond_angstrom": 2.306, "share_of_its_oxygens_on_Si": 0.5, "share_of_its_oxygens_on_Hf": 0.2}, "Pr": {"effective_coordination_number": 5.11, "oxygen_bond_angstrom": 2.405, "share_of_its_oxygens_on_Si": 0.35, "share_of_its_oxygens_on_Hf": 0.57}}, "Si_O_Si_bridges": 40, "oxygens_on_one_Si": 15, "O_O_bonds": 0}, "structure_from_the_learned_potentials": {"cell_angstrom": [10.5, 10.5, 29.0], "elements": "Si O O Si O O Si O O O O O O O O O O O Si Si O Si O O O O Si Si O O Si O O Si Si O Si O Si Si O O O O Si Si O O O O O O O Si Si O O O Si Si Si O O Si O O O Si O O O Si O O O O Hf O O O O Hf O O O O Hf O O O O O O Hf O Hf O O Hf O O O O Hf Hf Hf Hf Hf O Hf Hf Hf Hf O Hf Hf Hf O Hf O O O O Hf O Hf O O O O O O O O O O Hf O O Hf O Hf O O Pr O O Pr O O O Pr O Gd O Gd O O O Pr O O Pr Pr", "tags": "00100110100011011001000010011011101100100111100001101101110010010111010111121121111211222212122221221222112121112122112211122111221212221122211211111111111111111111", "positions_angstrom": [[9.808, 4.388, 5.852], [6.827, 3.411, 7.646], [2.302, 7.378, 11.354], [0.954, 9.727, 6.3], [6.502, 7.398, 5.304], [4.621, 6.213, 9.704], [3.629, 4.924, 9.276], [2.878, 5.903, 8.208], [8.597, 7.786, 9.6], [0.759, 0.532, 5.314], [5.803, 4.938, 5.856], [9.678, 7.114, 7.308], [6.032, 5.814, 12.205], [4.305, 1.121, 11.559], [9.866, 4.404, 7.467], [3.276, 8.456, 9.104], [3.54, 1.438, 15.59], [4.779, 7.23, 7.141], [6.358, 0.833, 6.288], [4.801, 1.186, 16.574], [8.28, 4.0, 5.458], [10.03, 7.358, 5.745], [0.396, 3.266, 5.36], [7.738, 0.859, 7.187], [6.5, 4.411, 10.009], [0.888, 8.255, 5.619], [6.811, 3.658, 6.05], [9.646, 8.997, 10.064], [2.334, 10.009, 11.079], [4.859, 0.7, 7.004], [9.949, 3.248, 8.589], [4.204, 8.312, 18.699], [6.044, 3.063, 12.141], [3.263, 0.778, 7.438], [5.914, 3.318, 8.973], [2.859, 4.451, 10.632], [3.914, 7.117, 8.484], [10.159, 9.804, 7.322], [5.899, 1.61, 11.392], [6.037, 6.415, 6.499], [4.265, 3.652, 8.465], [9.894, 3.061, 13.811], [5.944, 1.894, 9.755], [0.862, 3.545, 9.297], [5.9, 6.436, 15.458], [0.844, 1.93, 6.165], [7.196, 6.24, 7.658], [6.655, 10.052, 5.307], [10.175, 5.834, 5.178], [1.861, 2.059, 11.186], [0.486, 4.307, 11.851], [2.39, 1.992, 6.728], [0.666, 8.624, 9.612], [2.966, 0.946, 10.661], [7.415, 8.677, 5.701], [9.553, 9.055, 11.672], [8.862, 2.487, 9.356], [3.151, 0.983, 9.049], [9.21, 0.554, 7.834], [8.287, 7.394, 8.076], [1.469, 3.604, 10.802], [6.299, 2.237, 5.443], [8.869, 8.301, 5.057], [2.131, 8.548, 10.313], [10.222, 1.77, 7.364], [8.323, 4.378, 12.013], [5.669, 10.346, 16.246], [6.724, 4.488, 11.644], [7.6, 8.695, 7.343], [9.162, 10.427, 9.384], [2.43, 9.941, 6.968], [9.68, 4.404, 12.921], [7.884, 7.762, 17.485], [9.751, 4.437, 16.45], [6.322, 5.482, 20.285], [6.248, 9.034, 23.932], [6.397, 3.962, 17.974], [4.203, 0.71, 18.082], [2.75, 9.037, 23.934], [9.743, 0.218, 20.195], [0.905, 5.47, 18.402], [2.723, 9.674, 18.294], [9.707, 5.41, 20.291], [4.494, 6.631, 21.929], [1.482, 8.121, 18.561], [6.384, 7.956, 19.652], [4.493, 2.633, 23.506], [9.746, 6.595, 23.891], [0.996, 9.356, 22.121], [2.746, 3.782, 23.943], [9.014, 9.6, 14.124], [6.244, 1.34, 23.876], [4.86, 8.663, 13.051], [2.747, 10.471, 22.4], [0.989, 1.386, 21.921], [6.248, 10.472, 22.404], [4.492, 1.381, 21.92], [10.176, 7.442, 15.987], [9.748, 10.475, 22.407], [9.748, 9.039, 23.938], [0.943, 2.921, 18.1], [4.497, 9.354, 22.115], [7.997, 1.384, 21.924], [4.498, 7.887, 23.51], [0.926, 1.522, 19.746], [7.983, 1.318, 19.695], [0.994, 2.633, 23.511], [2.58, 4.319, 18.474], [6.241, 3.782, 23.933], [0.795, 6.801, 19.869], [7.98, 6.765, 19.74], [9.726, 4.058, 18.548], [7.999, 7.888, 23.511], [4.531, 5.154, 18.351], [6.245, 5.222, 22.41], [2.745, 5.223, 22.416], [4.701, 6.637, 19.786], [2.716, 0.165, 20.247], [0.997, 7.89, 23.516], [9.744, 1.343, 23.881], [9.616, 7.928, 19.683], [7.745, 10.367, 18.256], [2.526, 4.384, 16.474], [9.746, 5.225, 22.417], [8.0, 6.634, 21.928], [8.677, 6.105, 16.169], [9.764, 2.673, 20.031], [6.195, 0.327, 20.326], [7.997, 4.108, 22.123], [8.001, 9.356, 22.118], [2.757, 5.787, 20.194], [2.747, 6.594, 23.887], [1.043, 0.352, 18.088], [2.742, 1.34, 23.871], [0.996, 4.109, 22.129], [6.25, 6.592, 23.881], [6.23, 8.944, 17.779], [8.098, 2.777, 18.173], [4.492, 4.105, 22.118], [7.995, 2.636, 23.51], [9.744, 3.784, 23.943], [4.54, 1.555, 19.912], [7.262, 7.04, 14.74], [0.992, 6.636, 21.933], [7.111, 8.794, 12.979], [4.532, 6.094, 14.66], [5.349, 7.528, 16.54], [9.738, 0.834, 12.854], [9.737, 5.783, 13.78], [2.86, 2.776, 19.771], [2.146, 7.71, 14.143], [2.768, 6.892, 16.187], [5.558, 2.584, 16.857], [10.488, 7.857, 13.84], [5.998, 2.822, 19.623], [4.038, 6.761, 12.591], [6.916, 0.534, 12.014], [2.781, 9.228, 16.36], [8.12, 5.389, 18.226], [3.15, 10.063, 14.214], [6.626, 5.17, 16.209], [1.081, 0.697, 14.133], [9.767, 9.265, 17.725], [1.123, 2.742, 15.678]]}, "structure_after_r2SCAN": {"cell_angstrom": [10.5, 10.5, 29.0], "elements": "Si O O Si O O Si O O O O O O O O O O O Si Si O Si O O O O Si Si O O Si O O Si Si O Si O Si Si O O O O Si Si O O O O O O O Si Si O O O Si Si Si O O Si O O O Si O O O Si O O O O Hf O O O O Hf O O O O Hf O O O O O O Hf O Hf O O Hf O O O O Hf Hf Hf Hf Hf O Hf Hf Hf Hf O Hf Hf Hf O Hf O O O O Hf O Hf O O O O O O O O O O Hf O O Hf O Hf O O Pr O O Pr O O O Pr O Gd O Gd O O O Pr O O Pr Pr", "tags": "00100110100011011001000010011011101100100111100001101101110010010111010111121121111211222212122221221222112121112122112211122111221212221122211211111111111111111111", "positions_angstrom": [[9.808, 4.388, 5.852], [6.827, 3.411, 7.646], [2.143, 7.262, 11.137], [0.954, 9.727, 6.3], [6.502, 7.398, 5.304], [4.618, 6.209, 9.708], [3.626, 4.915, 9.264], [2.878, 5.903, 8.208], [8.589, 7.768, 9.598], [0.759, 0.532, 5.314], [5.803, 4.938, 5.856], [9.678, 7.114, 7.308], [6.116, 5.738, 12.113], [4.327, 1.052, 11.535], [9.866, 4.404, 7.467], [3.277, 8.47, 9.053], [3.239, 1.222, 15.22], [4.779, 7.23, 7.141], [6.358, 0.833, 6.288], [4.533, 0.972, 16.187], [8.28, 4.0, 5.458], [10.03, 7.358, 5.745], [0.396, 3.266, 5.36], [7.738, 0.859, 7.187], [6.49, 4.345, 9.981], [0.888, 8.255, 5.619], [6.811, 3.658, 6.05], [9.628, 9.004, 10.031], [2.394, 9.934, 11.063], [4.859, 0.7, 7.004], [9.95, 3.231, 8.578], [3.893, 8.005, 18.232], [6.121, 2.931, 12.089], [3.263, 0.778, 7.438], [5.9, 3.267, 8.953], [2.877, 4.428, 10.628], [3.914, 7.117, 8.484], [10.159, 9.804, 7.322], [5.917, 1.495, 11.318], [6.037, 6.415, 6.499], [4.265, 3.652, 8.465], [9.936, 2.835, 13.652], [5.916, 1.824, 9.685], [0.861, 3.504, 9.297], [5.791, 6.114, 15.111], [0.844, 1.93, 6.165], [7.196, 6.24, 7.658], [6.655, 10.052, 5.307], [10.175, 5.834, 5.178], [1.912, 2.018, 11.164], [0.529, 4.268, 11.845], [2.39, 1.992, 6.728], [0.643, 8.735, 9.521], [2.986, 0.887, 10.652], [7.415, 8.677, 5.701], [9.497, 9.0, 11.622], [8.835, 2.445, 9.286], [3.151, 0.962, 9.041], [9.21, 0.554, 7.834], [8.287, 7.394, 8.076], [1.49, 3.547, 10.796], [6.299, 2.237, 5.443], [8.869, 8.301, 5.057], [2.093, 8.533, 10.226], [10.222, 1.77, 7.364], [8.376, 4.218, 11.908], [5.328, 10.102, 15.787], [6.775, 4.378, 11.602], [7.6, 8.695, 7.343], [9.107, 10.413, 9.365], [2.43, 9.941, 6.968], [9.697, 4.256, 12.875], [7.664, 7.552, 17.112], [9.574, 4.184, 16.15], [6.061, 5.26, 19.881], [5.995, 8.805, 23.515], [6.196, 3.728, 17.578], [3.956, 0.487, 17.692], [2.497, 8.808, 23.517], [9.506, -0.028, 19.749], [0.686, 5.284, 18.02], [2.473, 9.455, 17.906], [9.466, 5.172, 19.902], [4.242, 6.402, 21.513], [1.183, 8.025, 18.343], [6.106, 7.721, 19.194], [4.24, 2.405, 23.089], [9.493, 6.366, 23.474], [0.744, 9.127, 21.704], [2.494, 3.553, 23.526], [8.534, 9.354, 14.039], [5.991, 1.112, 23.46], [4.762, 8.393, 12.756], [2.494, 10.242, 21.983], [0.736, 1.157, 21.504], [5.996, 10.243, 21.987], [4.24, 1.152, 21.503], [10.046, 7.314, 15.809], [9.495, 10.247, 21.99], [9.495, 8.81, 23.522], [0.73, 2.742, 17.836], [4.245, 9.125, 21.698], [7.744, 1.156, 21.508], [4.245, 7.659, 23.093], [0.668, 1.279, 19.354], [7.709, 1.109, 19.278], [0.741, 2.405, 23.094], [2.347, 4.117, 18.177], [5.988, 3.553, 23.516], [0.533, 6.582, 19.49], [7.707, 6.525, 19.343], [9.477, 3.85, 18.194], [7.746, 7.659, 23.094], [4.282, 4.967, 17.941], [5.992, 4.993, 21.993], [2.492, 4.994, 21.999], [4.448, 6.419, 19.39], [2.467, -0.046, 19.838], [0.744, 7.661, 23.099], [9.492, 1.114, 23.464], [9.332, 7.665, 19.349], [7.46, 10.18, 17.836], [2.334, 4.118, 16.178], [9.494, 4.996, 22.0], [7.747, 6.405, 21.512], [8.619, 5.895, 15.759], [9.492, 2.416, 19.638], [5.94, 0.085, 19.924], [7.744, 3.879, 21.707], [7.748, 9.128, 21.701], [2.512, 5.557, 19.81], [2.494, 6.366, 23.47], [0.827, 0.204, 17.615], [2.49, 1.111, 23.455], [0.743, 3.88, 21.712], [5.997, 6.363, 23.464], [6.039, 8.71, 17.356], [7.862, 2.561, 17.772], [4.239, 3.876, 21.702], [7.742, 2.407, 23.094], [9.491, 3.556, 23.526], [4.312, 1.322, 19.512], [7.134, 6.766, 14.425], [0.74, 6.408, 21.516], [7.007, 8.301, 12.658], [4.419, 5.68, 14.367], [5.189, 7.257, 16.127], [9.266, 0.588, 12.866], [9.64, 5.624, 13.741], [2.666, 2.559, 19.405], [2.194, 7.391, 13.862], [2.795, 6.597, 15.924], [5.314, 2.352, 16.471], [10.516, 8.026, 13.758], [5.79, 2.567, 19.219], [3.856, 6.49, 12.364], [6.892, 0.337, 11.839], [2.53, 8.952, 16.017], [7.89, 5.159, 17.868], [3.1, 9.705, 13.919], [6.528, 4.864, 15.841], [0.751, -0.288, 13.741], [9.531, 9.049, 17.496], [1.02, 2.433, 15.531]]}, "notes_on_the_results": {"known_limit": "Where our DFT code holds a lanthanide's 4f shell in the core, it uses pslibrary's PAW files with an added f projector. That projector was set by agreement with VASP, so a repeat in VASP isn't wholly independent. "}, "run_times": ["melt and quench of 2 cells with the learned potential PET-MAD, 64 runs (164 atoms): 1,934 to 5,823 s each on 4 vCPUs (AMD EPYC, Intel Xeon).", "r²SCAN relaxation in VASP, 128 runs (164 atoms): 898 to 4,539 s each on 16 vCPUs (AMD EPYC, Intel Xeon).", "HSE06 single point in VASP, 4 runs (164 atoms): 1,324 to 2,390 s each on 16 vCPUs (AMD EPYC, Intel Xeon)."]}